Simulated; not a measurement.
{"formula": "Li4Sn3O8", "space_group": "R-3m", "property": "Mössbauer parameters", "of": {"nucleus": "119Sn"}, "method": {"name": "r²SCAN", "program": "dft", "known_error": "In our tests its isomer shifts missed 27 measured ones by 0.12 mm/s on average, and its splittings were typically a quarter off, and too large for tin(II)."}, "notes": ["The parameters are for atoms at rest. Velocities are for the γ ray of 23.87 keV. The splitting has the sign of eQVzz, for the excited level's tabulated quadrupole moment Q of −132 mb (Stone, IAEA, INDC(NDS)-0833, 2021).", "The isomer shift is against CaSnO₃ or SnO₂, from the density at the nucleus by a straight line that is fitted to the measured shifts of 27 sites. How well it ranks similar crystals hasn't been tested.", "Spin–orbit coupling is left out, which can move the gradients at and beside Sn. In our tests it moved some heavy elements' by next to nothing, and Bi's in Bi₂Se₃ by over half.", "The remaining notes are on the crystal's structure and ground state.", "The gap in r²SCAN is typically 20 to 30% too narrow, by our tests."], "structure": {"cell": {"a": 6.171, "c": 15.474}, "sites": [["Li", "3a", 0, 0, 0], ["Li", "3b", 0, 0, 0.5], ["Li", "6c", 0, 0, 0.3602], ["Sn", "9d", 0.5, 0, 0.5], ["O", "6c", 0, 0, 0.2389], ["O", "18h", 0.1602, 0.8398, 0.0954]], "relaxed_in": "r²SCAN", "starting_structure": "a calculated one, made by putting other elements into a structure from the Materials Project or the Crystallography Open Database and relaxing it with the learned potential PET-OMat"}, "values": {"sites": {"Sn": {"isomer_shift_mm_per_s": 0.26, "quadrupole_splitting_mm_per_s": -0.92, "Vzz_1e21_V_per_m2": 11.1, "asymmetry": 0.09, "Vzz_axis": "at 80° to its shortest bond (to O)"}}}, "ground_state": {"method": "r²SCAN", "program": "dft", "energy_above_hull_meV_per_atom": 56, "magnetic_order": "none"}, "notes_on_the_results": {"notes": ["By Löwdin's projections, Sn's valence shell holds 0.83 s and 1.51 p electrons, of which the p orbital along the axis of Vzz holds 0.48 electrons, and the two across it 0.51 each on average. These counts move charge from anions to cations, so they compare only between sites with like neighbours, and to about 0.03 electron. In our tests an imbalance of under 0.2 electron followed the gradient poorly. In a few test crystals an s electron was worth about +3.6 mm/s of shift, and a p electron −0.4."]}, "run_times": {"this_property": ["r²SCAN single point with electric field gradients (15 atoms, 6×6×6 k-mesh): 14 s on 4 vCPUs (Intel Xeon).", "r²SCAN single point (15 atoms, 6×6×6 k-mesh): 14 s on 4 vCPUs (Intel Xeon).", "Together these used 1.9 vCPU-minutes."]}}